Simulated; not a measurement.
{"formula": "YbNiGe2", "space_group": "Immm", "property": "electric field gradients and quadrupole couplings", "method": {"name": "r²SCAN", "program": "our DFT code", "known_error": "In our tests on 74 crystals, 83 quadrupole couplings of various elements lay typically 10% from the measured ones, and within 25% four times in five, though small ones can be far off."}, "notes": ["The gradients are for atoms at rest. Vzz is the tensor's principal value of largest size. A coupling is the size of eQVzz/h, for the isotope's tabulated quadrupole moment Q (Stone, IAEA, INDC(NDS)-0833, 2021). A site's number counts its element's sites in the structure's order.", "Spin–orbit coupling is left out, which can move the gradients at and beside Yb. In our tests it moved some heavy elements' by next to nothing, and Bi's in Bi₂Se₃ by over half.", "The gradient at Ni is less sure than the known error says. In our repeats of gradients over 0.3 × 10²¹ V/m² that passed our other checks, our DFT code's and VASP's sizes differed by over a quarter at 17 of 48 sites of Ni and 12 of 44 of Ir, against 4% of all others.", "The remaining notes are on the crystal's structure and ground state.", "A real form can lie above another if it is made at high pressure or temperature. DFT can also misrank two forms, as r²SCAN puts rutile above anatase, and hcp Co above bcc.", "r²SCAN binds trivalent Yb too weakly, by about 0.6 eV for each Yb atom beyond its usual error, and divalent YbCl₂ by 0.4, in our tests against measurement. It also puts Yb's filled 4f levels too high, which narrows the gap of a compound of divalent Yb or closes it."], "caution": "Some of these results are doubtful; see the notes after them.", "values": {"sites": {"Yb1": {"Vzz_1e21_V_per_m2": null}, "Yb2": {"Vzz_1e21_V_per_m2": null}, "Ni": {"Vzz_1e21_V_per_m2": -3.36, "asymmetry": 0.33, "isotope": "61Ni", "quadrupole_coupling_size_MHz": 13.2, "highest_NQR_line_MHz": 6.69}, "Ge1": {"Vzz_1e21_V_per_m2": -13.1, "asymmetry": 0.08, "Vzz_axis": "along b", "isotope": "73Ge", "quadrupole_coupling_size_MHz": 62.0, "highest_NQR_line_MHz": 10.3}, "Ge2": {"Vzz_1e21_V_per_m2": -5.55, "asymmetry": 0.65, "Vzz_axis": "along b", "isotope": "73Ge", "quadrupole_coupling_size_MHz": 26.3, "highest_NQR_line_MHz": 4.23}, "Ge3": {"Vzz_1e21_V_per_m2": 11.8, "asymmetry": 0.03, "Vzz_axis": "at 90° to its shortest bond (to Ni)", "isotope": "73Ge", "quadrupole_coupling_size_MHz": 56.1, "highest_NQR_line_MHz": 9.34}}}, "structure": {"cell": {"a": 4.18, "b": 8.505, "c": 15.626}, "sites": [["Yb", "4g", 0, 0.2393, 0], ["Yb", "4i", 0, 0, 0.2057], ["Ni", "8l", 0, 0.25, 0.3514], ["Ge", "4i", 0, 0, 0.4185], ["Ge", "4j", 0.5, 0, 0.0781], ["Ge", "8l", 0, 0.3422, 0.1957]], "relaxed_in": "r²SCAN", "starting_structure": "a measured one from the Crystallography Open Database"}, "ground_state": {"method": "r²SCAN", "program": "our DFT code", "energy_above_hull_meV_per_atom": 19, "magnetic_order": "none"}, "notes_on_the_results": {"notes": ["In 10²¹ V/m², Vzz comes out as +7.2 (asymmetry 0.30) at Yb1 and −2.65 (asymmetry 0.66) at Yb2. That isn't given as a value, since the f shell may be partly filled, and this calculation can't be relied on for which of its orbitals are filled.", "By Löwdin's projections, Ge1's p orbital along the axis of Vzz holds 1.07 electrons, and the two across it 0.85 each on average; Ge2's p orbital along the axis of Vzz holds 1.10 electrons, and the two across it 0.97 each on average; Ge3's p orbital along the axis of Vzz holds 0.81 electrons, and the two across it 1.00 each on average. These counts move charge from anions to cations, so they compare only between sites with like neighbours, and to about 0.03 electron. In our tests such counts followed large changes of a gradient, but not always those of about 10%.", "At Ni, a coarser mesh of k-points may change the gradient by up to a quarter, or by 0.04 × 10²¹ V/m² where it is small.", "The remaining notes are on the crystal's structure and ground state.", "The crystal lies 19 meV per atom above another structure of this formula, one built by analogy with a form of HoNiGe₂, in space group Cmcm.", "Spin–orbit coupling takes the ground state's density of states at the Fermi level from 0.62 to 1.65 per eV per atom. So large a change may come from a sharp peak, and is then unreliable."]}, "run_times": {"this_property": ["Our DFT code, r²SCAN single point with electric field gradients, 2 runs (16 atoms): 36 s (384 k-points) and 58 s (640 k-points) on 16 vCPUs (AMD EPYC).", "Our DFT code, r²SCAN single point (16 atoms, 400 k-points): 34 s on 16 vCPUs (AMD EPYC).", "Together these used 34 vCPU-minutes."]}}